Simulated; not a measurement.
{"formula": "BaPt2P3", "space_group": "P2_1/c", "property": "point defect", "of": {"defect": "interstitial H"}, "method": {"name": "HSE06 supercell at one k-point, with the atoms held where r²SCAN left them after a search in PBEsol, and corrected for its size", "program": "VASP 6.6.1, with our DFT code for the band gap and the permittivities, and pydefect 0.10.1 for the correction", "known_error": "Hydrogen's levels were 0.09 eV from measured ones on average in eight semiconductors."}, "notes": ["Charges from +1 to −1 were calculated, in a supercell of 48 atoms whose images lie 10.2 Å apart. There, at one mean-value k-point, away from Γ, VASP relaxed twelve defect structures with PBEsol, and then, with r²SCAN, the best at each charge that the defect held. A relaxation stops, often at its first step in the second functional, once it is predicted to gain under 4 meV more in the first or 8 meV in the second, and that gain is counted. One that runs out of steps may have up to 50 meV left. The size correction (after Kumagai and Oba) uses a static permittivity of 20 to 36 by axis.", "VASP then ran HSE06 on four of the defect's structures and on the perfect cell, with the atoms held. Those are the states that were stable in r²SCAN or might become so, and the hybrid hasn't tested any other charge. The valence-band top is the perfect cell's highest level, moved by r²SCAN's step from its k-point to the true top, and the gap of 0.5 eV is HSE06's by our DFT code. These values leave out spin–orbit coupling, which hardly changes the ground state's gap.", "This method can miss carriers that trap themselves on low-spin Co in its oxides, so it may miss one on Pt here, and a shallow level may in truth be deep.", "Only its likeliest places were calculated, so a lower one may have been missed. Only the nearest neighbours are listed, so longer bonds may be left out.", "A shallow level's depth isn't the hybrid's own, since the model takes its mass and permittivity from the study in r²SCAN."], "caution": "Some of these results are doubtful; see the notes after them.", "values": {"host_band_gap_eV": 0.47, "stable_charges": [1, 0], "transition_levels": [{"charges": "+1/0", "above_valence_band_eV": 0.46, "below_conduction_band_eV": 0.01, "kind": "shallow donor"}]}, "structure": {"cell": {"a": 8.365, "b": 5.802, "c": 11.7, "beta": 106.78}, "sites": [["Ba", "4e", 0.2403, 0.0861, 0.3521], ["Pt", "2a", 0, 0, 0], ["Pt", "2b", 0.5, 0, 0], ["Pt", "4e", 0.3384, 0.5161, 0.1613], ["P", "4e", 0.0693, 0.1207, 0.5699], ["P", "4e", 0.2757, 0.6158, 0.5829], ["P", "4e", 0.4551, 0.1522, 0.1746]], "relaxed_in": "r²SCAN", "starting_structure": "a calculated one from the Materials Project"}, "ground_state": {"method": "r²SCAN", "program": "our DFT code", "energy_above_hull_meV_per_atom": 0, "magnetic_order": "none"}, "notes_on_the_results": {"notes": ["As the Fermi level rises through the gap, the defect's charge goes from +1 to 0. (+1/0) is shallow: no deeper state of its electron was found, and a hydrogen-like model with a calculated band mass of 0.59 free-electron masses binds it by roughly 0.01 eV. No negative state was found to be stable in the gap (though the crossing (+1/−1) lies only 0.25 eV inside the conduction band).", "Counting from the valence-band top, the study from r²SCAN's energies, in the same gap, has (+1/0) shallow, about 0.01 eV from the conduction-band bottom by a hydrogen-like model.", "At a charge of +1, it has 1 P at 1.43 Å.", "These further numbers aren't settled. Another state at a charge of 0 isn't counted, since some of the charge is in a band. If it is counted, then by HSE06's own states, at +1, 0 and −1, (+1/0) lies 0.07 eV inside the conduction band. The energy of so spread an electron depends on the cell. At its one k-point, the perfect crystal's lowest empty level lies 0.36 eV above the conduction-band bottom, and the electron gains up to 0.12 eV by exchange with itself.", "The remaining notes are on the crystal's structure and ground state.", "In r²SCAN, a gap as narrow as this crystal's is often half the real one, or less."]}, "run_times": {"this_property": ["Our DFT code, r²SCAN single point (24 atoms, 18 k-points): 16 s on 4 vCPUs (AMD EPYC).", "Our DFT code, HSE06 single point with band energies, 3 runs (24 atoms, 36 k-points): from 7.2 min (bands at 6 k-points) to 9.8 min (bands at 14 k-points) on 32 vCPUs (AMD EPYC), summing to 27 min.", "Our DFT code, r²SCAN single point with band energies (24 atoms, 36 k-points, bands at 4 k-points): 9 s on 16 vCPUs (AMD EPYC).", "Our DFT code, r²SCAN DFPT Γ-point phonons, permittivity and Born charges with their ground state (24 atoms, 80 k-points, further k-points of its own for the field's response): 12 min on 16 vCPUs (AMD EPYC).", "pydefect, finite-size charge corrections, 14 runs: 2 to 3 s each on 4 vCPUs, summing to 31 s.", "Its runs, timed or not, include those on the perfect crystal, and the semilocal search for the defect's structures."]}}